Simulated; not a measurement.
{"formula": "NiPd3Cu4", "space_group": "Immm", "property": "orbital make-up of the electronic states", "method": {"name": "r²SCAN, with Löwdin's projections of the states", "program": "our DFT code", "known_error": "In our tests on 61 crystals, our DFT code and VASP agreed within 0.05 eV on a centre and 1 point on a share nine times in ten, but another choice of orbitals often changes a share by 10 to 60% of itself, and typically moves a centre by 0.1 eV, or by 0.3 for an early metal's d and 0.7 for a metal's p."}, "notes": ["Our DFT code projects the states on free atoms' orbitals, made orthogonal by Löwdin's method, and our own script averages over energy, so counts and shares are approximate.", "A shell's centre is the mean energy of the middle 80% of its filled states, over all its element's atoms, and its marks are the means around their 10% and 90% points. Its count includes its share of the bonds, so a formally empty shell has one too.", "Energies are from the Fermi level, and states are counted down to −12 eV. A shell may have gaps between its marks, so its centre is a mean and needn't be a level. Weight in a distant band can pull a mark far out, and the centre too.", "Densities of states are of both spins, and are converged to about 5%, except beside narrow peaks and in dips. Those at the Fermi level are averaged over about 0.1 eV, so beside a steep edge they take in its tail.", "The rest of the states lies in shells that aren't named, such as most elements' outer s, or in no orbital, as between the atoms. Most metals' empty p shells aren't projected on, so their neighbours' counts and shares take in part of that weight.", "The remaining notes are on the crystal's structure and ground state.", "r²SCAN can give a metal moments that are too large, or that the real one lacks, and can choose the wrong order."], "caution": "The crystal's structure or ground state is in some doubt; see the notes after the results.", "values": {"filled_shells": {"Ni 3d": {"electrons_per_atom": 8.8, "centre_eV": -1.6, "lower_mark_eV": -3.8, "upper_mark_eV": -0.4}, "Pd 4d": {"electrons_per_atom": 9.4, "centre_eV": -2.85, "lower_mark_eV": -4.9, "upper_mark_eV": -0.8}, "Cu 3d": {"electrons_per_atom": 9.8, "centre_eV": -2.52, "lower_mark_eV": -4.1, "upper_mark_eV": -1.2}}, "states_at_the_fermi_level_per_eV_per_atom": 0.63, "mean_states_per_eV_per_atom_in_ranges_from_the_fermi_level": {"−1.5 to 0 eV": 1.77, "−0.3 to 0 eV": 0.61, "0 to 0.3 eV": 0.52, "0 to 1.5 eV": 0.34}, "shares_at_the_fermi_level_percent": {"Ni 3d": 36, "Pd 4d": 30, "Cu 3d": 14, "the rest": 20}, "states_at_the_fermi_level_per_eV_per_atom_of_its_element": {"Ni 3d": 1.83, "Pd 4d": 0.5, "Cu 3d": 0.17}}, "structure": {"cell": {"a": 2.745, "b": 4.283, "c": 17.363}, "sites": [["Ni", "2a", 0, 0, 0], ["Pd", "2c", 0.5, 0.5, 0], ["Pd", "4j", 0.5, 0, 0.3615], ["Cu", "4i", 0, 0, 0.2351], ["Cu", "4j", 0.5, 0, 0.1155]], "relaxed_in": "r²SCAN", "starting_structure": "a calculated one from the Alexandria database"}, "ground_state": {"method": "r²SCAN", "program": "our DFT code", "energy_above_hull_meV_per_atom": 92, "magnetic_order": "ferromagnetic", "kind_of_order_is_decided_in_this_method": false}, "notes_on_the_results": {"notes": ["Within 1.5 eV of the Fermi level the density of states, per eV and atom and averaged over about 0.1 eV, is highest (2.85) at −1.30 eV. Within 1.5 eV of the Fermi level it is lowest (0.24) at +1.00 eV.", "The remaining notes are on the crystal's structure and ground state.", "The magnetic order is undecided, since the lowest states are too close to rank with confidence."]}, "run_times": {"this_property": ["Our DFT code, r²SCAN single point with density of states (8 atoms, 13×13×13 k-mesh, 24×24×24 k-mesh for the density of states, spin-polarised): 6.5 min on 16 vCPUs (Intel Xeon)."]}}